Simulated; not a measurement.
{"formula": "Ba3P2S8", "space_group": "P-3m1", "property": "refractive index and optical absorption", "method": {"name": "r²SCAN+rVV10 by independent particles, moved to HSE06's gap, without excitons, local fields, phonons or spin–orbit coupling", "program": "dft", "known_error": "In our tests on 54 crystals with direct gaps over 1.2 eV, it missed the refractive index measured below the gap by 3% on average, while Abbe numbers were about a quarter too high, and absorption near the edge was often only half the measured."}, "notes": ["The onsets share the error of HSE06's gap. In our tests on 150 semiconductors to which it gave 1 to 4 eV, HSE06 missed the measured gap by 0.3 eV on average, and was up to about 1 eV too narrow in ionic ones.", "The remaining notes are on the crystal's structure and ground state.", "The gap in r²SCAN+rVV10 is typically 20 to 30% too narrow, by our tests."], "values": {"refractive_index_at_long_wavelengths": 2.23, "electronic_permittivity": 4.98, "refractive_index_at_589_nm": 2.32, "refractive_index_at_589_nm_by_polarisation": {"across c": 2.3, "along c": 2.35}, "birefringence_at_long_wavelengths": 0.041, "birefringence_at_589_nm": 0.042, "abbe_number": 19, "onset_of_direct_absorption_at_1_per_μm_eV": 3.7, "onset_above_band_gap_eV": 0.71, "onset_of_direct_absorption_at_10_per_μm_eV": 4.37, "direct_absorption_at_589_nm_per_μm": 0, "efficiency_of_an_ideal_solar_cell_0.5_μm_thick_by_direct_absorption_percent": 0.6}, "structure": {"cell": {"a": 6.624, "c": 8.668}, "sites": [["Ba", "1a", 0, 0, 0], ["Ba", "2d", "1/3", "2/3", 0.3688], ["P", "2d", "1/3", "2/3", 0.7828], ["S", "2d", "1/3", "2/3", 0.0149], ["S", "6i", 0.1689, 0.8311, 0.692]], "relaxed_in": "r²SCAN+rVV10", "starting_structure": "a calculated one from the Materials Project"}, "ground_state": {"method": "r²SCAN+rVV10", "program": "dft", "energy_above_hull_meV_per_atom": 0, "magnetic_order": "none"}, "notes_on_the_results": {"notes": ["Every transition is moved up by 0.71 eV, which makes the least direct gap 3.00 eV, as in HSE06. That is also its band gap, to within 0.02 eV.", "The transition across r²SCAN+rVV10's least direct gap, at A, is forbidden or nearly so: its Kane energy 2|p|²/m is under 0.01 eV. The first transition at that point whose mean Kane energy is 1 eV or more lies 0.89 eV higher.", "Direct absorption that is under 1 per μm, but can still matter in a thick piece, begins at the least direct gap of 3.00 eV.", "Some polarisation reaches 1 per μm at 3.68 eV, and at 3.81 eV all of them do, a spread of 0.13 eV. By axis, it is first reached at 3.68 eV across c and 3.81 eV along c.", "Up to 10 eV, the mean ε₂, smoothed, has peaks of 8.7 at 6.9 eV and 7.8 at 8.7 eV.", "Sunlight (AM1.5G) offers 1.9 mA/cm² above the band gap of 2.99 eV, of which a film 500 nm thick on a mirror, with no reflection at its front, absorbs 0.3. With only the radiative loss of a perfect absorber with that gap, a film's efficiency would be 0.6%."]}, "run_times": {"this_property": ["HSE06 single point with band energies (13 atoms, 36 k-points, bands at 2 k-points): 60 s on 16 vCPUs (AMD EPYC).", "r²SCAN+rVV10 single point with independent-particle optics, 2 runs (13 atoms, 72 k-points): 37 s (1 k-point for the optics, 39 empty bands) and 14 min (75 empty bands) on 4 vCPUs (Intel Xeon).", "Together these used 76 vCPU-minutes."]}}